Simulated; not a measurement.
{"formula": "Ba3Ho2P4S16", "space_group": "Pbcn", "property": "relaxed structure and ground state", "method": {"name": "r²SCAN", "program": "our DFT code", "in_general": "The crystal is relaxed with density functional theory in our DFT code, a plane-wave PAW code, using r²SCAN, a meta-GGA functional, with spin. DFT starts from a learned potential's guess (PET-MAD or PET-OMat) where that lies near the starting structure, and from the starting structure too where the guess goes far. A few collinear magnetic orders are tried wherever a moment survives, and the relaxation keeps the starting symmetry unless such an order lowers it. All this is at 0 K, for perfectly ordered crystals, without zero-point energy, spin–orbit coupling, a Hubbard U or long-range dispersion forces.", "caveats": ["Holding 4f in the core leaves false steps in formation energy. Beyond La's own error against measurement, our sesquioxides in plain r²SCAN are bound too weakly by 0.4 eV for each Pr, 0.25 for Nd and 0.1 for Sm, and too strongly by up to 0.1 for Tb to Er and 0.2 for Tm.", "The steps are smaller in alloys. The energy above competing phases mostly cancels these steps. A frozen 4f shell overstates the lanthanides' contraction. In our r²SCAN tests against measured cells, insulators' volumes were typically 2% too large with Pr or Nd and 1 to 2% too small with Dy to Tm, against 0.5% too large with Y, La or Lu.", "Our PAW files hold the 4f electrons of Ho in the core, as those of a trivalent ion, so its 4f moments and levels are left out unless a method treats that shell by name."]}, "notes": ["Ho is calculated as trivalent, with its 4f electrons held in the core, so their moment and levels are left out. Its PAW file is pslibrary's, regenerated by Quantum ESPRESSO 7.5's atomic code with an added f projector that was set by agreement with VASP.", "Holding 4f in the core leaves false steps in formation energy. Beyond La's own error against measurement, our sesquioxides in plain r²SCAN are bound too weakly by 0.4 eV for each Pr, 0.25 for Nd and 0.1 for Sm, and too strongly by up to 0.1 for Tb to Er and 0.2 for Tm. Gd's and Lu's, with 4f in the valence, are 0.15 and 0.2 too weak on that scale. The steps are smaller in alloys. The energy above competing phases mostly cancels these steps. A frozen 4f shell overstates the lanthanides' contraction. In our r²SCAN tests against measured cells, insulators' volumes were typically 2% too large with Pr or Nd and 1 to 2% too small with Dy to Tm, against 0.5% too large with Y, La or Lu."], "structure": {"cell": {"a": 19.261, "b": 10.336, "c": 12.676}, "sites": [["Ba", "4c", 0, 0.1171, 0.25], ["Ba", "8d", 0.227, 0.2104, 0.6085], ["Ho", "8d", 0.0732, 0.3721, 0.8874], ["P", "8d", 0.1023, 0.4952, 0.1399], ["P", "8d", 0.131, 0.0638, 0.9514], ["S", "8d", 0.0163, 0.388, 0.0988], ["S", "8d", 0.0321, 0.1209, 0.915], ["S", "8d", 0.0683, 0.3207, 0.6701], ["S", "8d", 0.1471, 0.0705, 0.1123], ["S", "8d", 0.15, 0.1142, 0.3939], ["S", "8d", 0.1515, 0.434, 0.2697], ["S", "8d", 0.1669, 0.4951, 0.514], ["S", "8d", 0.1912, 0.2097, 0.8857]], "relaxed_in": "r²SCAN", "starting_structure": "a measured one from the Crystallography Open Database", "before_relaxation": {"space_group": "Pbcn", "cell": {"a": 19.088, "b": 10.248, "c": 12.565}, "sites": [["Ba", "4c", 0, 0.1194, 0.25], ["Ba", "8d", 0.2275, 0.2105, 0.6114], ["Ho", "8d", 0.0733, 0.372, 0.8869], ["P", "8d", 0.1023, 0.4949, 0.1396], ["P", "8d", 0.131, 0.0621, 0.9515], ["S", "8d", 0.0157, 0.3869, 0.0988], ["S", "8d", 0.0315, 0.1194, 0.9145], ["S", "8d", 0.0691, 0.3194, 0.6691], ["S", "8d", 0.1469, 0.0697, 0.113], ["S", "8d", 0.1502, 0.1173, 0.3942], ["S", "8d", 0.1522, 0.4328, 0.2698], ["S", "8d", 0.1677, 0.494, 0.5137], ["S", "8d", 0.1921, 0.2078, 0.8853]]}}, "values": {"volume_Å3_per_atom": 25.23, "density_g_per_cm3": 3.63, "band_gap_eV": 2.74, "least_direct_gap_eV": 2.76, "magnetic_order_without_4f_moments": "none"}, "measured": ["The calculation began from the structure of COD 4000673 (Klawitter et al., Chemistry of Materials, 2005, doi:10.1021/cm051860n)."], "notes_on_the_results": {"notes": ["Relaxed Ba₃Ho₂P₄S₁₆: space group Pbcn, 100 atoms in the primitive cell, 25.23 Å³ per atom, 3.63 g/cm³", "Neighbours: Ba1 has 8 S at 3.29 to 3.42 Å [distorted BaS₈ cube]. Ba2 has 9 S at 3.25 to 3.58 Å. Ho has 8 S at 2.74 to 3.02 Å. P1 and P2 have 4 S at 2.00 to 2.08 Å. S1 and S3 have 1 P at 2.05 to 2.06 Å, 2 Ho at 2.81 to 3.02 Å and 1 Ba at 3.36 to 3.41 Å. S2 and S6 have 1 P at 2.00 to 2.05 Å, 1 Ho at 2.74 to 2.92 Å and 1 Ba at 3.29 to 3.45 Å. S4 has 1 P at 2.06 Å and 3 Ba (1 at 3.29, 1 at 3.32 and 1 at 3.36 Å). S5 has 1 P at 2.01 Å and 2 Ba at 3.25 and 3.42 Å. S7 and S8 have 1 P at 2.03 to 2.08 Å, 1 Ho at 2.78 to 2.83 Å and 2 Ba at 3.25 to 3.58 Å. The shortest Ba–P distance is 3.90 Å.", "Formation energy: −1.383 eV per atom, from bcc Ba (space group Im-3m), hcp Ho (space group P6_3/mmc; taken without spin, though weak 5d moments would lower it by about 20 meV per atom), black P (space group Cmce; measured enthalpies usually start from red P or else from white P, which lies higher) and orthorhombic S₈ (space group Fddd).", "Magnetism: no moments survive from a start with parallel spins. Ho's 4f moment is left out, since its 4f electrons are held in the core.", "Band gap (r²SCAN): 2.74 eV, indirect, from Γ to a point near k = (0.02, 0.27, 0.26). At their nearest, the two edges' k-points lie 0.21 Å⁻¹ apart. The least direct gap is 2.76 eV, at a point near k = (0, 0, 0.17). Here k is in the reciprocal axes of the conventional cell."]}, "run_times": {"this_calculation": ["The learned potential PET-OMat, first guess at the structure, which DFT may not use (100 atoms): 23 s on 4 vCPUs (AMD EPYC).", "Our DFT code, r²SCAN single point, 2 runs (100 atoms): 61 s (18 k-points) and 3.4 min (4 k-points, spin-polarised) on 16 vCPUs.", "Our DFT code, r²SCAN relaxation (100 atoms, 4 k-points, 7 steps): 45 s on 16 vCPUs (AMD EPYC).", "Our DFT code, r²SCAN single point with band energies, 3 runs (100 atoms, 4 k-points): from 62 s (bands at 17 k-points) to 2.8 min (bands at 36 k-points) on 16 vCPUs (AMD EPYC), summing to 4.9 min.", "Together these used 2.7 vCPU-hours."]}}